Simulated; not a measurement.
{"formula": "Mg2Rh5GaB2", "space_group": "P4/mbm", "property": "vacancy", "of": {"defect": "B vacancy", "charge": 0}, "method": {"name": "r²SCAN supercell, relaxed in a fixed cell", "program": "dft", "known_error": "In 25 pure metals the vacancy's energy was 0.3 eV from the measured one on average and up to 1.1 eV off; no alloy or metallic compound was checked, and of magnetic compounds only two oxides, whose O vacancies were 0.3 and 0.9 eV too high."}, "notes": ["It is in a supercell of 80 atoms that repeats every 11.0 Å.", "In the compound the chemical potential of B is at most its element's, and wherever it is lower, the vacancy costs less by as much."], "values": {"formation_energy_with_its_atom_put_in_its_element_eV": 1.89, "the_same_with_no_atom_moved_eV": 2.07, "element_as": "α-rhombohedral B (space group R-3m)", "change_of_net_moment_muB": 0.0}, "structure": {"cell": {"a": 9.333, "c": 2.91}, "sites": [["Mg", "4g", 0.1758, 0.6758, 0], ["Rh", "2c", 0, 0.5, 0.5], ["Rh", "8j", 0.0711, 0.2152, 0.5], ["Ga", "2a", 0, 0, 0], ["B", "4g", 0.3736, 0.8736, 0]], "relaxed_in": "r²SCAN", "starting_structure": "a calculated one from the Materials Cloud three-dimensional crystals database, as copied in the data set Massive Atomic Diversity"}, "ground_state": {"method": "r²SCAN", "program": "dft", "energy_above_hull_meV_per_atom": 0, "magnetic_order": "none"}, "notes_on_the_results": {"notes": ["Relaxing moves the nearest atoms: 6 Rh by under 0.01 Å.", "A learned potential (PET-OMat) gave DFT its first guess, and found no other low minimum by pushing the atoms around this vacancy."]}, "run_times": {"this_property": ["The learned potential PET-OMat, relaxations of a supercell with a vacancy (79 atoms, 1 defect position): 35 s on 16 vCPUs (AMD EPYC).", "r²SCAN relaxation in a fixed cell, 2 runs (3×3×3 k-mesh, 4 steps): 84 s (79 atoms) and 95 s (80 atoms) on 16 vCPUs (Intel Xeon).", "r²SCAN single point, 5 runs: from 35 s (20 atoms, 576 k-points) to 4.7 min (79 atoms, 3×3×3 k-mesh, spin-polarised) on 16 vCPUs (Intel Xeon), summing to 11 min.", "r²SCAN single point (20 atoms, 108 k-points): 15 s on 4 vCPUs (Intel Xeon).", "Together these used 4.0 vCPU-hours.", "Its runs, timed or not, include those on the perfect crystal, but not any shared ones behind its element's energy."]}}